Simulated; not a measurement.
{"formula": "Co2ZnGa", "space_group": "I4/mmm", "property": "surface energy and work function", "of": {"face": "(0 0 1)", "termination": "half a plane of Co, with ZnGa at 1.49 Å beneath it as cut"}, "method": {"name": "r²SCAN on a slab", "program": "dft", "known_error": "In our r²SCAN tests on four faces of Fe and Ni, work functions were 0.25 to 1.0 eV too low, and Fe's mean surface energy matched measurement; other magnets' are untested."}, "notes": ["The slab was started in the crystal's magnetic order, and no other was tried at the face.", "The surface stress is rough: in our test on one face of a metal, it went from 0.8 to 1.9 N/m with the mesh and the thickness.", "The moments are sizes, for each element's outermost atoms, however deep those lie. Each is within a sphere whose radius is about 0.4 of its atom's shortest bond, so a change in that bond at the face changes the value by that alone.", "The cut leaves half of one plane on each side, and a face that ends in a whole plane can have very different values.", "The cut breaks 25.4 Co–Ga (2.48 Å), 25.4 Co–Zn (2.48 Å) and 12.7 Co–Co (2.81 Å) bonds per nm², for the two new faces together.", "The slab is bare and stoichiometric. A learned potential (PET-OMat) chose its cut and starting positions, from which r²SCAN relaxed it. A reconstruction may have been missed, and no other thickness was tried.", "The remaining notes are on the crystal's structure and ground state.", "r²SCAN puts the magnetic metals Cr, Fe and Co too low in energy beside many of their compounds, so one that has been made can seem unstable, most of all where that element is among its competing phases.", "r²SCAN can give a metal moments that are too large, or that the real one lacks, and can choose the wrong order."], "caution": "The crystal's structure or ground state is in some doubt; see the notes after the results.", "values": {"surface_energy_J_per_m2": 2.2, "work_function_eV": 4.16, "tensile_surface_stress_averaged_over_directions_N_per_m": -0.6, "outer_atoms_move_out_from_slab_middle_A": {"Co": -0.15}, "moment_within_spheres_of_topmost_atoms_μB": {"Co": 1.82}, "their_moment_within_spheres_in_the_crystal_μB": {"Co": 1.16}}, "structure": {"cell": {"a": 3.971, "c": 5.958}, "sites": [["Co", "4d", 0, 0.5, 0.25], ["Zn", "2a", 0, 0, 0], ["Ga", "2b", 0, 0, 0.5]], "relaxed_in": "r²SCAN", "starting_structure": "a calculated one from the Open Quantum Materials Database", "slab": {"atoms": 32, "thickness_A": 11.9, "surface_cell": {"a": 3.97, "b": 7.94, "gamma": 90.0}}}, "ground_state": {"method": "r²SCAN", "program": "dft", "energy_above_hull_meV_per_atom": 49, "magnetic_order": "antiferromagnetic"}, "notes_on_the_results": {"notes": ["Another cut of this face gives 1.92 J/m², as the mean of its two sides.", "The remaining notes are on the crystal's structure and ground state.", "The crystal's relaxation began in space group Fm-3m with 4 atoms in the primitive cell, and didn't keep that symmetry.", "Against the structure on which the magnetic orders were first compared, the lowest one's relaxation strains the crystal by up to 4.9%."]}, "run_times": {"this_property": ["The learned potential PET-OMat, first guess at the structure, which DFT may not use (8 atoms): 9 s on 4 vCPUs (Intel Xeon).", "The learned potential PET-OMat, screening and relaxations of candidate slabs, 3 runs (at most 96 atoms): from 24 s (1 face) to 2.5 min (14 faces) on 16 vCPUs, summing to 3.6 min.", "r²SCAN relaxation in a fixed cell, 6 runs (spin-polarised, cell with vacuum): from 58 s (16 atoms, 100 k-points, 5 steps) to 10 min (64 atoms, 30 k-points, 5 steps) on 16 vCPUs, summing to 32 min.", "r²SCAN single point, 11 runs (spin-polarised): from 10 s (8 atoms, 2,156 k-points) to 9.4 min (64 atoms, 56 k-points, cell with vacuum) on 16 vCPUs, summing to 23 min.", "Together these used 15 vCPU-hours.", "These runs were for 6 cuts of its faces together."]}}